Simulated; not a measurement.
{"material": "amorphous SiO₂/largely crystalline HfO₂ with an oxide layer of 50% Ag and 50% Ba", "family": "dipole layers between amorphous silica and largely crystalline hafnia", "design": {"dopant": "Ag", "codopant": "Ba", "share": 50}, "added_cations_1e14_per_cm2": {"Ag": 3.63, "Ba": 3.63}, "method": "Learned potentials made this structure. NEP89 quenched the two films, and PET-MAD relaxed them, and then, with every mass set to 25 u, melted the middle of the stack at 5000 K, held it at 3200 K for 4.5 ps, cooled it to 1400 K in 9 ps and then to 100 K, and relaxed it. r²SCAN at 500 eV (PAW, Γ point, dipole correction) then relaxed it for up to 12 steps, towards 0.12 eV/Å. Atoms tagged 0 stayed where the potentials put them, and those tagged 2 moved as one body. The undoped stacks' and crystalline oxides' values were calculated beforehand in the DFT code, with the same PAW files. A threshold shift is the vacuum step of a blank, which is the same stack with a layer of HfO₂, less this stack's.", "check_against_measurements": "This method missed its check: for six elements, differences between mean shifts were 0.32 V off, where 0.25 was allowed and predicting no change gives 0.44. That supports a large change's direction, and not its size. The other quantities are unchecked. No measured shift was compared for Ag. No measured shift was compared for Ba.", "limits": "There is no silicon channel, gate metal or fixed charge, and the layer was put at the interface by hand. The potentials have no explicit long-range electrostatics. PET-MAD's energies favour large dipoles more than r²SCAN's do, so it probably exaggerates differences between layers. The slab's free faces can set its gap. The melt's height is fixed by an assumed volume for each oxide, which the added thickness mostly repeats.", "note": "This is one small glass. Its step scatters from glass to glass by 0.6 to 1.2 V, depending on the layer, so only the mean of many is a prediction. A state's shares are as the DFT code divides it among the atoms, and another division would give other shares.", "zero_of_the_shifts": "The blank only adds HfO₂ to HfO₂, which should shift nothing, yet its vacuum step lies 0.26 ± 0.05 V from that of the stack with no layer, for an unknown cause. So the zero of these shifts is unsure by about that much, and those from the blank were mostly more negative than the measured ones.", "threshold_shift_of_all_cells_V": {"mean": -1.157, "standard_error": 0.089, "cells": 121, "mean_from_the_stack_with_no_layer": -0.899}, "r2SCAN": {"vacuum_step_hafnia_less_silica_eV": -0.782, "slab_gap_eV": 2.906, "highest_filled_state_shares": {"Si": 0.01, "O": 0.39, "Hf": 0.01, "Ba": 0.01, "Ag": 0.58}, "lowest_empty_state_shares": {"Si": 0.07, "O": 0.51, "Hf": 0.03, "Ba": 0.07, "Ag": 0.32}, "threshold_shift_V": -0.698, "largest_force_left_eV_per_angstrom": 0.529, "dopants": {"Ag": {"effective_coordination_number": 2.72, "oxygen_bond_angstrom": 2.248, "share_of_its_oxygens_on_Si": 0.56, "share_of_its_oxygens_on_Hf": 0.44}, "Ba": {"effective_coordination_number": 4.82, "oxygen_bond_angstrom": 2.643, "share_of_its_oxygens_on_Si": 0.38, "share_of_its_oxygens_on_Hf": 0.56}}, "Si_O_Si_bridges": 44, "oxygens_on_one_Si": 8, "O_O_bonds": 0}, "structure_from_the_learned_potentials": {"cell_angstrom": [10.5, 10.5, 29.0], "elements": "Si O Si O O O O O O Si O O Si O O O Si O O O Si O O O Si O O O O O Si O Si Si Si Si Si Si O O O O O Si Si O O O Si O O Si O Si Si O O Si O Si O O O O Si O O O O O Si O O Hf O O O O O O O O Hf Hf O Hf O O Hf O O O O O O O O O Hf Hf Hf Hf Hf Hf Hf O Hf O O O O O Hf Hf Hf Hf O O O Hf O O O Hf O O O Hf O O O O O Hf Hf O O O O Hf O Hf O O O Ba Ag O Ag Ag O Ba Ba Ag O O O Ba", "tags": "00101001100001000111111100000101000011100011011011010110011001000110111021122122111211212121211222121211122111121121221122221122221212211212122111111111111111", "positions_angstrom": [[4.132, 8.754, 5.863], [2.688, 8.373, 5.162], [10.389, 9.25, 12.018], [7.721, 10.191, 6.225], [2.949, 0.447, 13.416], [3.812, 10.216, 6.471], [1.936, 1.716, 5.982], [4.202, 3.049, 10.178], [4.166, 9.283, 11.805], [5.612, 3.394, 6.575], [0.353, 2.418, 8.072], [10.269, 0.332, 6.578], [8.254, 7.881, 8.399], [9.414, 2.596, 10.263], [8.756, 3.938, 7.834], [3.432, 5.638, 8.282], [9.342, 2.672, 8.665], [1.68, 3.026, 10.029], [10.258, 4.915, 10.937], [0.248, 1.747, 16.506], [4.259, 7.778, 11.22], [6.245, 4.932, 10.333], [8.361, 1.686, 12.677], [1.679, 6.378, 10.197], [0.407, 1.832, 6.533], [3.043, 1.366, 8.251], [9.001, 9.326, 8.382], [4.945, 4.82, 6.152], [0.233, 7.231, 5.483], [0.589, 6.485, 12.672], [9.237, 6.753, 5.921], [3.682, 7.78, 9.707], [8.638, 3.799, 6.207], [2.546, 6.866, 8.906], [3.883, 5.871, 6.727], [1.753, 7.31, 6.009], [1.946, 6.11, 11.814], [9.827, 3.047, 16.835], [2.944, 0.82, 10.777], [9.83, 2.774, 5.706], [2.514, 5.866, 5.831], [5.71, 3.415, 8.18], [2.074, 4.49, 12.083], [0.853, 3.687, 11.239], [7.04, 8.724, 6.005], [8.193, 6.082, 11.978], [0.322, 2.527, 12.25], [8.46, 1.379, 8.187], [5.779, 3.408, 9.791], [9.886, 0.121, 11.236], [4.424, 7.41, 6.751], [9.79, 6.369, 11.615], [5.634, 8.903, 5.201], [6.962, 6.281, 10.846], [9.544, 1.658, 11.618], [9.16, 6.843, 7.544], [8.917, 5.226, 5.494], [2.972, 2.068, 9.742], [7.758, 7.121, 9.717], [3.354, 1.25, 6.683], [6.888, 8.104, 7.527], [9.91, 9.182, 13.541], [7.098, 3.296, 5.91], [4.581, 2.198, 6.171], [8.854, 0.055, 7.337], [1.525, 9.266, 11.793], [9.55, 4.175, 15.744], [1.863, 7.658, 7.628], [9.837, 7.937, 11.124], [5.791, 7.265, 11.431], [2.795, 10.257, 12.012], [8.114, 7.74, 5.259], [9.164, 1.566, 23.784], [6.867, 1.52, 18.601], [8.052, 4.916, 19.97], [6.355, 1.563, 23.834], [9.165, 5.068, 23.782], [8.104, 8.536, 20.14], [1.425, 3.315, 22.023], [3.92, 8.564, 23.785], [5.638, 10.5, 18.044], [0.066, 1.597, 19.806], [1.705, 8.484, 18.182], [10.459, 10.313, 23.411], [8.5, 2.819, 17.844], [4.245, 3.302, 19.695], [3.915, 1.571, 23.78], [5.83, 3.25, 18.192], [7.792, 1.565, 22.311], [6.494, 8.454, 16.275], [3.956, 6.814, 21.826], [3.008, 0.212, 18.071], [9.171, 8.566, 23.785], [2.797, 3.358, 18.214], [5.354, 1.568, 20.024], [3.912, 5.068, 23.786], [6.354, 5.064, 23.836], [3.95, 3.322, 21.825], [6.735, 5.176, 18.319], [5.209, 6.815, 23.411], [6.802, 8.667, 18.224], [2.544, 5.066, 22.309], [9.457, 3.349, 19.783], [9.487, 6.868, 19.675], [4.275, 6.876, 19.738], [6.675, 3.315, 22.022], [10.462, 6.815, 23.407], [0.113, 5.095, 20.061], [8.178, 6.868, 18.109], [8.052, 1.696, 20.206], [0.533, 10.185, 18.187], [9.201, 3.314, 21.828], [1.622, 5.118, 18.67], [1.533, 1.538, 18.41], [7.792, 5.065, 22.311], [4.213, 10.382, 19.67], [9.204, 10.313, 21.827], [1.106, 5.066, 23.832], [5.301, 5.062, 19.874], [9.567, 10.174, 19.69], [1.105, 1.564, 23.838], [6.361, 8.566, 23.837], [6.678, 10.314, 22.019], [5.204, 3.315, 23.409], [5.359, 8.669, 19.793], [8.167, 10.332, 18.238], [6.68, 6.816, 22.024], [5.212, 10.313, 23.409], [1.428, 10.315, 22.023], [3.955, 10.312, 21.828], [0.278, 3.626, 18.07], [9.205, 6.816, 21.825], [3.007, 6.553, 18.183], [2.547, 8.566, 22.311], [2.541, 1.566, 22.312], [2.77, 1.592, 20.176], [2.824, 5.047, 20.25], [1.431, 6.817, 22.017], [0.134, 8.47, 19.922], [10.455, 3.314, 23.411], [0.459, 6.763, 18.043], [7.797, 8.565, 22.312], [1.112, 8.564, 23.834], [2.845, 8.595, 19.967], [5.1, 2.147, 14.265], [8.667, 6.81, 15.556], [6.001, 3.662, 15.225], [3.332, 6.825, 12.22], [10.405, 0.187, 14.999], [8.745, 2.994, 14.228], [6.706, 5.25, 16.302], [6.002, 0.911, 12.235], [4.475, 6.858, 15.905], [3.532, 3.149, 13.263], [6.68, 2.303, 10.423], [5.619, 6.841, 18.196], [2.605, 8.565, 16.46], [4.089, 0.132, 15.715]]}, "structure_after_r2SCAN": {"cell_angstrom": [10.5, 10.5, 29.0], "elements": "Si O Si O O O O O O Si O O Si O O O Si O O O Si O O O Si O O O O O Si O Si Si Si Si Si Si O O O O O Si Si O O O Si O O Si O Si Si O O Si O Si O O O O Si O O O O O Si O O Hf O O O O O O O O Hf Hf O Hf O O Hf O O O O O O O O O Hf Hf Hf Hf Hf Hf Hf O Hf O O O O O Hf Hf Hf Hf O O O Hf O O O Hf O O O Hf O O O O O Hf Hf O O O O Hf O Hf O O O Ba Ag O Ag Ag O Ba Ba Ag O O O Ba", "tags": "00101001100001000111111100000101000011100011011011010110011001000110111021122122111211212121211222121211122111121121221122221122221212211212122111111111111111", "positions_angstrom": [[4.132, 8.754, 5.863], [2.688, 8.373, 5.162], [10.314, 9.408, 12.052], [7.721, 10.191, 6.225], [3.224, 0.732, 13.097], [3.812, 10.216, 6.471], [1.936, 1.716, 5.982], [4.152, 3.04, 10.164], [4.137, 9.421, 11.6], [5.612, 3.394, 6.575], [0.353, 2.418, 8.072], [10.269, 0.332, 6.578], [8.254, 7.881, 8.399], [9.378, 2.691, 10.265], [8.756, 3.938, 7.834], [3.432, 5.638, 8.282], [9.342, 2.672, 8.665], [1.664, 3.237, 9.952], [10.217, 5.052, 10.939], [-0.341, 3.127, 15.984], [4.246, 7.877, 11.147], [6.196, 4.934, 10.35], [8.444, 1.905, 12.789], [1.615, 6.533, 10.183], [0.407, 1.832, 6.533], [3.043, 1.366, 8.251], [9.001, 9.326, 8.382], [4.945, 4.82, 6.152], [0.233, 7.231, 5.483], [0.543, 6.63, 12.69], [9.237, 6.753, 5.921], [3.709, 7.784, 9.631], [8.638, 3.799, 6.207], [2.546, 6.866, 8.906], [3.883, 5.871, 6.727], [1.753, 7.31, 6.009], [1.88, 6.302, 11.795], [9.089, 4.332, 16.218], [2.57, 0.841, 10.577], [9.83, 2.774, 5.706], [2.514, 5.866, 5.831], [5.71, 3.415, 8.18], [2.055, 4.694, 12.007], [0.85, 3.844, 11.202], [7.04, 8.724, 6.005], [8.136, 6.163, 11.986], [0.386, 2.665, 12.205], [8.46, 1.379, 8.187], [5.747, 3.381, 9.809], [9.886, 0.275, 11.266], [4.424, 7.41, 6.751], [9.734, 6.482, 11.646], [5.634, 8.903, 5.201], [6.914, 6.296, 10.833], [9.561, 1.818, 11.673], [9.16, 6.843, 7.544], [8.917, 5.226, 5.494], [2.866, 2.146, 9.685], [7.749, 7.105, 9.704], [3.354, 1.25, 6.683], [6.888, 8.104, 7.527], [9.7, 9.397, 13.53], [7.098, 3.296, 5.91], [4.581, 2.198, 6.171], [8.854, 0.055, 7.337], [1.472, 9.388, 11.981], [8.763, 5.277, 14.97], [1.863, 7.658, 7.628], [9.768, 8.065, 11.187], [5.755, 7.322, 11.386], [2.763, 10.385, 11.86], [8.114, 7.74, 5.259], [8.397, 2.971, 23.208], [6.096, 2.934, 18.05], [7.271, 6.3, 19.342], [5.588, 2.968, 23.258], [8.398, 6.473, 23.206], [7.33, 9.953, 19.565], [0.658, 4.72, 21.447], [3.153, 9.969, 23.209], [4.847, 11.911, 17.6], [-0.697, 3.015, 19.195], [0.911, 9.904, 17.651], [9.692, 11.718, 22.835], [7.748, 4.096, 17.216], [3.45, 4.698, 19.126], [3.148, 2.976, 23.204], [5.032, 4.644, 17.611], [7.025, 2.97, 21.735], [5.48, 10.059, 15.702], [3.189, 8.219, 21.25], [2.154, 1.427, 17.639], [8.403, 9.971, 23.209], [1.955, 4.719, 17.641], [4.587, 3.0, 19.493], [3.145, 6.473, 23.21], [5.587, 6.469, 23.26], [3.182, 4.726, 21.249], [5.91, 6.61, 17.728], [4.442, 8.22, 22.835], [5.976, 10.053, 17.629], [1.776, 6.471, 21.733], [8.679, 4.769, 19.175], [8.69, 8.283, 19.094], [3.462, 8.269, 19.157], [5.908, 4.72, 21.446], [9.694, 8.22, 22.831], [-0.659, 6.504, 19.507], [7.335, 8.297, 17.538], [7.301, 3.084, 19.628], [-0.348, 11.554, 17.552], [8.434, 4.719, 21.252], [0.808, 6.527, 18.09], [0.761, 2.886, 17.829], [7.024, 6.47, 21.735], [3.452, 11.769, 19.178], [8.437, 11.718, 21.251], [0.338, 6.47, 23.256], [4.509, 6.472, 19.281], [8.745, 11.581, 19.096], [0.337, 2.969, 23.262], [5.594, 9.971, 23.261], [5.911, 11.719, 21.443], [4.437, 4.72, 22.833], [4.585, 10.033, 19.235], [7.348, 11.714, 17.645], [5.913, 8.221, 21.448], [4.445, 11.718, 22.833], [0.661, 11.72, 21.447], [3.187, 11.717, 21.252], [-0.616, 5.173, 17.419], [8.437, 8.221, 21.249], [2.167, 7.994, 17.608], [1.78, 9.971, 21.735], [1.774, 2.97, 21.736], [2.027, 3.006, 19.61], [2.044, 6.447, 19.657], [0.664, 8.222, 21.441], [-0.655, 9.88, 19.342], [9.688, 4.719, 22.835], [-0.393, 8.156, 17.444], [7.029, 9.97, 21.736], [0.344, 9.968, 23.258], [2.07, 9.965, 19.468], [5.386, 2.951, 14.021], [8.354, 7.855, 15.152], [5.641, 4.835, 14.808], [3.266, 7.03, 12.198], [10.125, 0.811, 14.946], [7.845, 3.86, 13.538], [5.922, 6.648, 15.714], [6.049, 1.013, 12.579], [3.655, 8.326, 15.226], [3.878, 3.816, 12.846], [6.612, 2.28, 10.499], [4.77, 8.254, 17.559], [1.647, 9.988, 15.855], [3.491, 1.525, 15.429]]}, "run_times": ["melt and quench of 2 cells with the learned potential PET-MAD, 64 runs (158 atoms): 1,926 to 5,491 s each on 4 vCPUs (AMD EPYC, Intel Xeon).", "r²SCAN relaxation, 122 runs (158 atoms): 113 to 1,238 s each on 16 vCPUs (AMD EPYC, Intel Xeon).", "HSE06 single point, 3 runs (158 atoms): 436 to 869 s each on 16 vCPUs (AMD EPYC, Intel Xeon)."]}